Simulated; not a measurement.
{"formula": "ScVO3", "space_group": "Pnma", "property": "effective masses", "method": {"name": "r²SCAN+U without spin–orbit coupling or phonons, as the bare bands' conductivity masses, averaged over each edge's carriers at 300 K", "program": "The DFT code and BoltzTraP2 26.3.1"}, "notes": ["A carrier's mass is the harmonic mean over directions.", "The distance to the next band is the least at one k-point, among the states within 0.1 eV of the edge.", "The moments are held in their order, which a real crystal may have lost at 300 K. Another order, even of nearly the same energy, can halve or double a heavy mass.", "These masses can depend strongly on the U, and with the same U two codes differed by a quarter in one of our tests. Real carriers in such a crystal may hop as small polarons, which are left out.", "Coordinates of k are in the reciprocal axes of the conventional cell.", "The remaining notes are on the crystal's structure and ground state.", "In our tests on oxides, the gap in r²SCAN with a U missed measured ones by 0.5 eV on average, and was about as often too wide as too narrow.", "r²SCAN+U can choose the wrong magnetic order, or give one to a crystal that really has none."], "caution": "Some of these results are doubtful; see the notes after them.", "values": {"electron_mass_mₑ": 5.7, "electron_masses_by_direction_mₑ": {"along a": 3.3, "along c": 5.5, "along b": 29}, "electron_density_of_states_mass_mₑ": 10, "effective_density_of_conduction_states_at_300_K_per_cm3": 8.3e+20, "conduction_bottom_at": "near k = (0, 0, 0.18)", "distance_to_the_next_conduction_band_of_its_spin_eV": 0.17, "hole_mass_mₑ": 10, "hole_masses_by_direction_mₑ": {"along c": 5.9, "along a": 10, "along b": 37}, "hole_density_of_states_mass_mₑ": 21, "effective_density_of_valence_states_at_300_K_per_cm3": 2.4e+21, "valence_top_at": "near k = (0, 0.5, 0.4)", "distance_to_the_next_valence_band_of_its_spin_eV": 0.0}, "structure": {"cell": {"a": 5.336, "b": 7.693, "c": 5.035}, "sites": [["Sc", "4c", 0.0663, 0.25, 0.4786], ["V", "4a", 0, 0, 0], ["O", "4c", 0.4301, 0.25, 0.6445], ["O", "8d", 0.1947, 0.5747, 0.6869]], "relaxed_in": "r²SCAN+U (U = 1 eV on V)", "starting_structure": "a calculated one from the Materials Project"}, "ground_state": {"method": "r²SCAN+U", "program": "dft", "energy_above_hull_meV_per_atom": 35, "magnetic_order": "antiferromagnetic"}, "notes_on_the_results": {"notes": ["HSE06 puts the conduction bottom at Γ, so the electrons' masses may differ from these.", "HSE06 puts the valence top near k = (0.31, 0.01, 0.02), so the holes' masses may differ from these.", "The gap of these bands, 1.18 eV, is well under HSE06's, 2.70, but HSE06 can overstate the gaps of such compounds, so either may be the nearer."], "on_the_method": {"known_error": "We have no test on magnets or on bands as narrow as its electrons' and holes', whose masses depend strongly on the functional and the U, and whose real carriers often hop as small polarons."}}, "run_times": {"this_property": ["r²SCAN+U single point with band energies, 7 runs (20 atoms, 200 k-points, spin-polarised): from 27 s (bands at 46 k-points) to 60 s (bands at 320 k-points) on 16 vCPUs (AMD EPYC), summing to 4.5 min.", "BoltzTraP2, band interpolation and Boltzmann transport (20 atoms, 12 bands, 630 irreducible k-points): 33 s on 4 vCPUs (Intel Xeon).", "Together these used 75 vCPU-minutes."]}}